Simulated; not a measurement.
{"series": "Wurtzites with 2 P on anion sites, in a cell of 48 formula units, stress-free", "what_changes": "the host", "about": "These values are gathered from the members' own records, and the series may have further members that aren't given here. A pair of members is compared in the methods that have both. The methods disagree on it if two put it in opposite orders, each by more than any stated margin, and it's otherwise too close to tell if one is within that margin. Signs are counted likewise. A percentage is null where the mean size is within the margin. Agreement between methods doesn't show that they're right.", "quantities": [{"quantity": "the rock salt phase's energy over the wurtzite phase's, in meV per formula unit", "methods_and_checks": ["DFT, from structures that the learned potential PET-MAD proposed. Each semilocal functional has its own relaxations, and any other method is a single point on those of r²SCAN+rVV10. Rock salt's cations are always quasi-random. The nearest checks against measurements follow, for r²SCAN+rVV10. The dopant's share past which rock salt is lower than wurtzite, against where it first appears in films: 33% off on 4 values (mark 25%). This missed our marks. It's 49% against 35 to 40% in AlScN, 37% against 58% in ZnMgO, and 19% against 30% in AlCrN."], "members": [{"member": "AlN", "r²SCAN+rVV10": 398.9, "r²SCAN": 439.0, "PBEsol": 297.7, "LDA": 288.4, "HSE06": 389.2}, {"member": "GaN", "note": "Its own record lists a doubt. In r²SCAN, the rock salt phase distorted past our own limit of 0.40 Å rms. In PBEsol, the rock salt phase distorted past our own limit of 0.40 Å rms.", "r²SCAN+rVV10": 927.0, "LDA": 896.7, "HSE06": 975.9}, {"member": "Al0.75Sc0.25N", "r²SCAN+rVV10": 244.8, "r²SCAN": 287.8, "PBEsol": 153.9, "LDA": 137.4, "HSE06": 248.3}, {"member": "Al0.67Sc0.33N", "r²SCAN+rVV10": 179.9, "r²SCAN": 223.5, "PBEsol": 98.3, "LDA": 79.1, "HSE06": 187.9}], "agreement": {"margin": 2.0, "all methods": {"on_each_member's_sign": {"agree": 4, "disagree": 0}, "on_each_pair's_order": {"agree": 6, "disagree": 0}}, "LDA against r²SCAN+rVV10": {"on_each_member's_sign": {"agree": 4, "disagree": 0}, "on_each_pair's_order": {"agree": 6, "disagree": 0}, "mean_difference": -87.2, "mean_absolute_difference_as_percent_of_the_mean_size": 19.9, "mean_absolute_difference_in_changes_between_members_as_percent_of_their_mean_size": 10.3}, "HSE06 against r²SCAN+rVV10": {"on_each_member's_sign": {"agree": 4, "disagree": 0}, "on_each_pair's_order": {"agree": 6, "disagree": 0}, "mean_difference": 12.7, "mean_absolute_difference_as_percent_of_the_mean_size": 4.0, "mean_absolute_difference_in_changes_between_members_as_percent_of_their_mean_size": 7.5}, "r²SCAN against r²SCAN+rVV10": {"on_each_member's_sign": {"agree": 3, "disagree": 0}, "on_each_pair's_order": {"agree": 3, "disagree": 0}, "mean_difference": 42.2, "mean_absolute_difference_as_percent_of_the_mean_size": 15.4, "mean_absolute_difference_in_changes_between_members_as_percent_of_their_mean_size": 1.6}, "PBEsol against r²SCAN+rVV10": {"on_each_member's_sign": {"agree": 3, "disagree": 0}, "on_each_pair's_order": {"agree": 3, "disagree": 0}, "mean_difference": -91.2, "mean_absolute_difference_as_percent_of_the_mean_size": 33.2, "mean_absolute_difference_in_changes_between_members_as_percent_of_their_mean_size": 8.9}}}, {"quantity": "the wurtzite phase's gap, in eV", "methods_and_checks": ["DFT, from structures that the learned potential PET-MAD proposed. Each semilocal functional has its own relaxations, and any other method is a single point on those of r²SCAN+rVV10. The gap counts a defect's level. The nearest checks against measurements follow. The HSE06 gap, against AlScN, AlBN, AlYN and ZnMgO films: 12% off on 13 values (mark 10%); the changes are 39% off; 7 of 8 go the right way. This missed our marks."], "members": [{"member": "AlN", "r²SCAN+rVV10": 4.09, "r²SCAN": 4.1, "PBEsol": 3.35, "LDA": 3.58, "HSE06": 4.71}, {"member": "GaN", "r²SCAN+rVV10": 2.02, "r²SCAN": 2.01, "PBEsol": 1.54, "LDA": 1.75, "HSE06": 2.84}, {"member": "Al0.75Sc0.25N", "r²SCAN+rVV10": 3.1, "r²SCAN": 3.13, "PBEsol": 2.67, "LDA": 2.62, "HSE06": 3.88}, {"member": "Al0.67Sc0.33N", "r²SCAN+rVV10": 2.64, "r²SCAN": 2.67, "PBEsol": 2.21, "LDA": 2.11, "HSE06": 3.35}], "agreement": {"margin": 0.03, "all methods": {"on_each_member's_sign": {"agree": 4, "disagree": 0}, "on_each_pair's_order": {"agree": 6, "disagree": 0}}, "r²SCAN against r²SCAN+rVV10": {"on_each_member's_sign": {"agree": 4, "disagree": 0}, "on_each_pair's_order": {"agree": 6, "disagree": 0}, "mean_difference": 0.015, "mean_absolute_difference_as_percent_of_the_mean_size": 0.7, "mean_absolute_difference_in_changes_between_members_as_percent_of_their_mean_size": 2.1}, "PBEsol against r²SCAN+rVV10": {"on_each_member's_sign": {"agree": 4, "disagree": 0}, "on_each_pair's_order": {"agree": 6, "disagree": 0}, "mean_difference": -0.52, "mean_absolute_difference_as_percent_of_the_mean_size": 17.6, "mean_absolute_difference_in_changes_between_members_as_percent_of_their_mean_size": 14.7}, "LDA against r²SCAN+rVV10": {"on_each_member's_sign": {"agree": 4, "disagree": 0}, "on_each_pair's_order": {"agree": 6, "disagree": 0}, "mean_difference": -0.448, "mean_absolute_difference_as_percent_of_the_mean_size": 15.1, "mean_absolute_difference_in_changes_between_members_as_percent_of_their_mean_size": 12.1}, "HSE06 against r²SCAN+rVV10": {"on_each_member's_sign": {"agree": 4, "disagree": 0}, "on_each_pair's_order": {"agree": 6, "disagree": 0}, "mean_difference": 0.732, "mean_absolute_difference_as_percent_of_the_mean_size": 24.7, "mean_absolute_difference_in_changes_between_members_as_percent_of_their_mean_size": 10.0}}}, {"quantity": "the barrier to uniform reversal by the layered hexagonal structure, in meV per formula unit", "methods_and_checks": ["DFT, from structures that the learned potential PET-MAD proposed. Each semilocal functional has its own relaxations, and any other method is a single point on those of r²SCAN+rVV10. A barrier is its top over the starting state, so it leaves out the larger climb from any lower structure on the way. Barriers have no measured values. The nearest checks against measurements follow, for r²SCAN+rVV10. The steepest slope of a uniform reversal's energy against its polarisation, in stress-free cells, against alloy films' coercive fields: 4.0 times as large on 9 values (mark 50%). This missed our marks. In clamped AlScN it's 6 times. Films switch by nuclei and moving walls. That slope's relative changes, against those of coercive fields: the changes are 39% off; 12 of 14 go the right way. This met our marks."], "members": [{"member": "AlN", "r²SCAN+rVV10": 291.7, "r²SCAN": 300.7, "PBEsol": 254.8, "LDA": 255.2, "HSE06": 291.1}, {"member": "GaN", "r²SCAN+rVV10": 510.5, "r²SCAN": 513.6, "PBEsol": 485.6, "LDA": 505.2, "HSE06": 509.4}, {"member": "Al0.75Sc0.25N", "r²SCAN+rVV10": 188.2, "r²SCAN": 197.3, "PBEsol": 148.3, "LDA": 144.1, "HSE06": 187.3}, {"member": "Al0.67Sc0.33N", "r²SCAN+rVV10": 152.3, "r²SCAN": 161.8, "PBEsol": 116.9, "LDA": 110.7, "HSE06": 152.4}], "agreement": {"margin": 2.0, "all methods": {"on_each_member's_sign": {"agree": 4, "disagree": 0}, "on_each_pair's_order": {"agree": 6, "disagree": 0}}, "r²SCAN against r²SCAN+rVV10": {"on_each_member's_sign": {"agree": 4, "disagree": 0}, "on_each_pair's_order": {"agree": 6, "disagree": 0}, "mean_difference": 7.68, "mean_absolute_difference_as_percent_of_the_mean_size": 2.7, "mean_absolute_difference_in_changes_between_members_as_percent_of_their_mean_size": 1.6}, "PBEsol against r²SCAN+rVV10": {"on_each_member's_sign": {"agree": 4, "disagree": 0}, "on_each_pair's_order": {"agree": 6, "disagree": 0}, "mean_difference": -34.3, "mean_absolute_difference_as_percent_of_the_mean_size": 12.0, "mean_absolute_difference_in_changes_between_members_as_percent_of_their_mean_size": 3.9}, "LDA against r²SCAN+rVV10": {"on_each_member's_sign": {"agree": 4, "disagree": 0}, "on_each_pair's_order": {"agree": 6, "disagree": 0}, "mean_difference": -31.9, "mean_absolute_difference_as_percent_of_the_mean_size": 11.2, "mean_absolute_difference_in_changes_between_members_as_percent_of_their_mean_size": 10.3}, "HSE06 against r²SCAN+rVV10": {"on_each_member's_sign": {"agree": 4, "disagree": 0}, "on_each_pair's_order": {"agree": 6, "disagree": 0}, "mean_difference": -0.625, "mean_absolute_difference_as_percent_of_the_mean_size": 0.2, "mean_absolute_difference_in_changes_between_members_as_percent_of_their_mean_size": 0.3}}}, {"quantity": "the barrier on the lowest free path found, in meV per formula unit", "methods_and_checks": ["DFT, from structures that the learned potential PET-MAD proposed. Each semilocal functional has its own relaxations, and any other method is a single point on those of r²SCAN+rVV10. A barrier is its top over the starting state, so it leaves out the larger climb from any lower structure on the way. On a free path the rows of atoms needn't reverse in step, so its barrier depends on the cell's size. The main method is r²SCAN+rVV10. The other methods have only the saddle that is highest in the main one. Barriers have no measured values. The nearest checks against measurements follow, for r²SCAN+rVV10. The steepest slope of a uniform reversal's energy against its polarisation, in stress-free cells, against alloy films' coercive fields: 4.0 times as large on 9 values (mark 50%). This missed our marks. In clamped AlScN it's 6 times. Films switch by nuclei and moving walls. That slope's relative changes, against those of coercive fields: the changes are 39% off; 12 of 14 go the right way. This met our marks."], "members": [{"member": "AlN", "r²SCAN+rVV10": 93.5, "r²SCAN": 90.1, "PBEsol": 91.4, "LDA": 94.6, "HSE06": 91.0}, {"member": "GaN", "r²SCAN+rVV10": 118.0, "r²SCAN": 113.5, "PBEsol": 111.3, "LDA": 117.8, "HSE06": 111.4}, {"member": "Al0.75Sc0.25N", "r²SCAN+rVV10": 77.9, "r²SCAN": 74.9, "PBEsol": 74.9, "LDA": 78.0, "HSE06": 74.7}, {"member": "Al0.67Sc0.33N", "r²SCAN+rVV10": 62.6, "r²SCAN": 58.6, "PBEsol": 62.7, "LDA": 66.3, "HSE06": 57.2}], "agreement": {"margin": 2.0, "all methods": {"on_each_member's_sign": {"agree": 4, "disagree": 0}, "on_each_pair's_order": {"agree": 6, "disagree": 0}}, "r²SCAN against r²SCAN+rVV10": {"on_each_member's_sign": {"agree": 4, "disagree": 0}, "on_each_pair's_order": {"agree": 6, "disagree": 0}, "mean_difference": -3.73, "mean_absolute_difference_as_percent_of_the_mean_size": 4.2, "mean_absolute_difference_in_changes_between_members_as_percent_of_their_mean_size": 2.8}, "PBEsol against r²SCAN+rVV10": {"on_each_member's_sign": {"agree": 4, "disagree": 0}, "on_each_pair's_order": {"agree": 6, "disagree": 0}, "mean_difference": -2.92, "mean_absolute_difference_as_percent_of_the_mean_size": 3.4, "mean_absolute_difference_in_changes_between_members_as_percent_of_their_mean_size": 11.7}, "LDA against r²SCAN+rVV10": {"on_each_member's_sign": {"agree": 4, "disagree": 0}, "on_each_pair's_order": {"agree": 6, "disagree": 0}, "mean_difference": 1.17, "mean_absolute_difference_as_percent_of_the_mean_size": 1.4, "mean_absolute_difference_in_changes_between_members_as_percent_of_their_mean_size": 7.0}, "HSE06 against r²SCAN+rVV10": {"on_each_member's_sign": {"agree": 4, "disagree": 0}, "on_each_pair's_order": {"agree": 6, "disagree": 0}, "mean_difference": -4.42, "mean_absolute_difference_as_percent_of_the_mean_size": 5.0, "mean_absolute_difference_in_changes_between_members_as_percent_of_their_mean_size": 8.0}}}, {"quantity": "the polarisation that reverses by the layered hexagonal structure, in μC/cm²", "methods_and_checks": ["DFT, from structures that the learned potential PET-MAD proposed. Each semilocal functional has its own relaxations, and any other method is a single point on those of r²SCAN+rVV10. The nearest checks against measurements follow, for r²SCAN+rVV10. The polarisation, against the remanent one of AlScN, AlBN, AlYN, AlGdN, GaScN and ZnMgO films: 7% off on 15 values (mark 10%); the changes are 37% off; 6 of 6 go the right way. This met our marks."], "members": [{"member": "AlN", "r²SCAN+rVV10": 130.7, "r²SCAN": 130.5, "PBEsol": 129.6, "LDA": 131.7}, {"member": "GaN", "r²SCAN+rVV10": 131.7, "r²SCAN": 131.0, "PBEsol": 131.3, "LDA": 134.0}, {"member": "Al0.75Sc0.25N", "r²SCAN+rVV10": 112.0, "r²SCAN": 112.2, "PBEsol": 110.8, "LDA": 112.0}, {"member": "Al0.67Sc0.33N", "r²SCAN+rVV10": 109.2, "r²SCAN": 109.5, "PBEsol": 108.0, "LDA": 108.9}], "agreement": {"margin": 0.3, "all methods": {"on_each_member's_sign": {"agree": 4, "disagree": 0}, "on_each_pair's_order": {"agree": 6, "disagree": 0}}, "r²SCAN against r²SCAN+rVV10": {"on_each_member's_sign": {"agree": 4, "disagree": 0}, "on_each_pair's_order": {"agree": 6, "disagree": 0}, "mean_difference": -0.1, "mean_absolute_difference_as_percent_of_the_mean_size": 0.3, "mean_absolute_difference_in_changes_between_members_as_percent_of_their_mean_size": 3.9}, "PBEsol against r²SCAN+rVV10": {"on_each_member's_sign": {"agree": 4, "disagree": 0}, "on_each_pair's_order": {"agree": 6, "disagree": 0}, "mean_difference": -0.975, "mean_absolute_difference_as_percent_of_the_mean_size": 0.8, "mean_absolute_difference_in_changes_between_members_as_percent_of_their_mean_size": 2.9}, "LDA against r²SCAN+rVV10": {"on_each_member's_sign": {"agree": 4, "disagree": 0}, "on_each_pair's_order": {"agree": 6, "disagree": 0}, "mean_difference": 0.75, "mean_absolute_difference_as_percent_of_the_mean_size": 0.7, "mean_absolute_difference_in_changes_between_members_as_percent_of_their_mean_size": 10.2}}}]}